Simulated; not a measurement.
{"reaction": "Co(MeCp)2 → Co(MeCp) + MeCp", "what": "Loss of MeCp from bis(methylcyclopentadienyl)cobalt as a radical, in the gas", "ligands": {"MeCp": "methylcyclopentadienyl"}, "about": "Each species is calculated as one uncharged molecule in vacuum, in its lowest form found, whatever its form in a real solid, liquid or vapour. Molecules are chosen to fill series, and some have never been made.", "series": ["Loss of MeCp from M(MeCp)2 as a radical, in the gas", "Loss of X from CoX2 as a radical, in the gas"], "method": {"program": "The DFT code, in Gaussian basis sets, with all electrons and scalar relativity (X2C).", "structures": "Shapes, conformers and spins were searched with the learned potential OrbMol-v2. The lowest few of each spin were then relaxed in PBE0-D3(BJ), which also gave the harmonic vibrations. That used x2c-TZVPPall on C and H, and the energies' basis on other atoms.", "energies": "Single points on those structures, each with a search for lower electronic states, in x2c-TZVPPall (quadruple zeta from K on) with added diffuse functions, and with no counterpoise correction. Open shells are unrestricted, and so is a singlet where that lowers it. Each species has the spin that is lowest in ωB97M-V, which is the main method. ωB97M(2) is a double hybrid. Its second-order term can fail badly for a partly filled d shell, above all in the first row.", "CCSD(T)": "On restricted Hartree–Fock orbitals, in x2c-TZVPPall, plus MP2's change on going to x2c-QZVPPall with added diffuse functions. Hf to Hg instead have cc-pwCVTZ-PP and cc-pwCVQZ-PP, with core potentials. The valence is correlated, with any shells just under it, and the rest is frozen. It isn't extrapolated to a complete basis. Where CCSD(T)'s reference wasn't Hartree–Fock's lowest determinant, both runs of MP2 kept that reference, by maximum overlap. ", "thermal_terms": "An ideal gas at 1 bar, of rigid rotors with PBE0-D3(BJ)'s unscaled harmonic vibrations. The entropy of modes under about 100 cm⁻¹ is damped by Grimme's formula. Only one conformer counts, so entropies and free energies of floppy molecules are rough. All the methods share these terms, and the spin–orbit shift.", "charges_and_bond_orders": "Intrinsic charges and spin populations come from the DFT code's own form of intrinsic atomic orbitals, and bond orders are Wiberg–Mayer indices in similar orbitals.", "spin_orbit_coupling": "Only degenerate radicals' first-order lowering is counted, from their PBE0 orbitals, or for a free atom from the DFT code's built-in PBE atom."}, "check_against_measurements": "This reaction counts as unchecked, as the check had too few cases like it. On 30 measured transition metals' bond enthalpies (nearly all to F, Cl or methyl, and none of them to Zr or Hf), ωB97M-V is off by a mean of 18 kJ/mol (4.8%), and passes the marks that were set beforehand.", "check_of_the_search": "Of 139 random reactions that were searched again, with 2.5 times the effort and other random starts, 0 of 263 species and 2 of 32 saddles came out over 4 kJ/mol lower. The largest fall in a barrier was 41 kJ/mol (13%). The reaction enthalpies moved by a mean of 0.1 kJ/mol (0.04%). That leaves out 1 whose repeat hadn't ended.", "doubts": ["Some of these results are doubtful; see the notes after them."], "products_less_reactants": {"enthalpy_at_298_K_kJ_per_mol": {"ωB97M-V": 348.6, "PBE0-D3(BJ)": 346.2, "r²SCAN-D4": 388.9, "ωB97M(2)": 466.1, "CCSD(T)": 421.1}, "agreement": "The 5 values agree on its sign. They span 120 kJ/mol, or 34% of ωB97M-V's.", "its_parts_kJ_per_mol": {"ωB97M-V electronic energy": 361.5, "spin–orbit shift": 0.0, "PBE0-D3(BJ) zero-point energy": -14.6, "heating to 298 K": 1.6}, "PBE0-D3(BJ)_entropy_at_298_K_J_per_mol_K": 211, "ωB97M-V_Gibbs_energy_at_1_bar_kJ_per_mol": {"298 K": 286, "500 K": 242, "700 K": 200}, "D3(BJ)_dispersion's_part_of_PBE0's_value_kJ_per_mol": 21.7}, "the_broken_bond_in_PBE0-D3(BJ)": {"ligand": "MeCp", "binds": "by 5 of its 5 possible donor atoms", "distances_Å": {"Co–C": [2.079, 2.083, 2.091, 2.125, 2.129]}, "sum_of_those_bonds'_orders": 1.23, "ligand's_intrinsic_charge_e": -0.46, "ligand's_Bader_charge_e": -0.37, "electronic_energy_to_part_the_unrelaxed_fragments_kJ_per_mol": 379, "their_relaxation_afterwards_kJ_per_mol": {"the rest": -7, "the ligand": -12}}, "ceilings_on_the_rate": {"method": "A rough ceiling, as no path was searched: the equilibrium constant, times the rate at which the two products would rejoin if every collision of hard spheres 5 Å across did so, and at most kT/h. A barrier to rejoining, a change of spin or the need to line up makes the real rate lower, perhaps by powers of ten. It's the forward rate alone, in the high-pressure limit, so a small molecule at a reactor's pressure can be far slower, and a surface far faster. The rates aren't checked against measurements, and an error of 10 kJ/mol changes one 8-fold at 300 °C. The methods share their entropies, whose error can be tenfold too, and isn't in the spread.", "200 °C": {"log10_of_the_rate_per_s": {"ωB97M-V": -17.7, "PBE0-D3(BJ)": -17.4, "r²SCAN-D4": -22.1, "ωB97M(2)": -30.6, "CCSD(T)": -25.7}, "spread_across_methods_in_powers_of_ten": 13.2, "in_ωB97M-V": {"set_by": "the products' parting", "ΔH_kJ_per_mol": 347, "log10_of_the_prefactor_of_exp(−ΔH/RT)_per_s": 20.7}}, "300 °C": {"log10_of_the_rate_per_s": {"ωB97M-V": -11.0, "PBE0-D3(BJ)": -10.8, "r²SCAN-D4": -14.7, "ωB97M(2)": -21.7, "CCSD(T)": -17.6}, "spread_across_methods_in_powers_of_ten": 10.9, "in_ωB97M-V": {"set_by": "the products' parting", "ΔH_kJ_per_mol": 346, "log10_of_the_prefactor_of_exp(−ΔH/RT)_per_s": 20.6}}, "400 °C": {"log10_of_the_rate_per_s": {"ωB97M-V": -6.3, "PBE0-D3(BJ)": -6.1, "r²SCAN-D4": -9.4, "ωB97M(2)": -15.4, "CCSD(T)": -11.9}, "spread_across_methods_in_powers_of_ten": 9.3, "in_ωB97M-V": {"set_by": "the products' parting", "ΔH_kJ_per_mol": 345, "log10_of_the_prefactor_of_exp(−ΔH/RT)_per_s": 20.5}}}, "species": [{"species": "Co(MeCp)2", "name": "bis(methylcyclopentadienyl)cobalt", "formula": "C12H14Co", "spin": "doublet", "⟨S²⟩_in_ωB97M-V": 0.77, "spins_tried": ["doublet", "quartet"], "electronic_energies_of_other_low_spins_over_this_one_kJ_per_mol": {"quartet": {"ωB97M-V": 18.7, "PBE0-D3(BJ)": 22.0, "r²SCAN-D4": 64.1, "ωB97M(2)": 146.2}}, "starts_relaxed": {"by the learned potential": 66, "by DFT, until clearly higher": 6}, "in_PBE0-D3(BJ)": {"bonds_to_the_centre": [{"ligand": "MeCp", "count": 2, "binds": "by 5 of its 5 possible donor atoms", "distances_Å": {"Co–C": [2.079, 2.083, 2.091, 2.125, 2.129]}, "sum_of_those_bonds'_orders": 1.23, "ligand's_intrinsic_charge_e": -0.46}], "angles_degrees": {"MeCp–Co–MeCp": [179]}, "centre's_charge_e": {"intrinsic": 0.92, "Bader": 0.74}, "centre's_intrinsic_spin_population": 0.9, "dipole_moment_D": 0.55, "highest_filled_level_eV": -4.25, "orbital_gap_eV": 3.2, "zero_point_energy_kJ_per_mol": 585.0, "entropy_at_298_K_J_per_mol_K": 460, "strongest_harmonic_infrared_bands_[cm⁻¹,km/mol]": [[806, 123], [1058, 30], [1526, 31], [3047, 59], [3138, 26]], "atoms_Å": "Co 0.000 0.000 0.000; C -1.747 0.353 -1.165; C -1.015 -0.773 -1.642; C -0.494 -0.953 -3.026; C -1.014 -1.764 -0.613; C -1.625 -1.208 0.520; C -2.073 0.112 0.180; H -1.929 1.262 -1.717; H -1.259 -1.399 -3.667; H 0.375 -1.611 -3.043; H -0.206 0.001 -3.470; H -0.548 -2.735 -0.680; H -1.734 -1.679 1.485; H -2.578 0.794 0.847; C 1.995 -0.442 0.597; C 1.963 0.437 -0.526; C 2.625 0.199 -1.838; C 1.334 1.652 -0.115; C 0.872 1.472 1.198; C 1.278 0.169 1.639; H 2.415 -1.436 0.603; H 2.640 -0.863 -2.090; H 2.118 0.731 -2.644; H 3.661 0.546 -1.813; H 1.172 2.516 -0.740; H 0.304 2.183 1.779; H 1.068 -0.260 2.606"}}, {"species": "Co(MeCp)", "name": "(methylcyclopentadienyl)cobalt", "formula": "C6H7Co", "spin": "triplet", "⟨S²⟩_in_ωB97M-V": 2.016, "spins_tried": ["singlet", "triplet", "quintet"], "electronic_energies_of_other_low_spins_over_this_one_kJ_per_mol": {"quintet": {"ωB97M-V": 25.5, "PBE0-D3(BJ)": 7.9, "r²SCAN-D4": 10.0, "ωB97M(2)": 49.1}, "broken-symmetry singlet (a mixture of spins, with ⟨S²⟩ = 1.00 in ωB97M-V)": {"ωB97M-V": 56.0, "PBE0-D3(BJ)": 52.4, "r²SCAN-D4": 45.7, "ωB97M(2)": 39.6}}, "starts_relaxed": {"by the learned potential": 58, "by DFT, until clearly higher": 3}, "in_PBE0-D3(BJ)": {"bonds_to_the_centre": [{"ligand": "MeCp", "count": 1, "binds": "by 5 of its 5 possible donor atoms", "distances_Å": {"Co–C": [2.083, 2.083, 2.084, 2.084, 2.091]}, "sum_of_those_bonds'_orders": 1.22, "ligand's_intrinsic_charge_e": -0.81}], "centre's_charge_e": {"intrinsic": 0.81, "Bader": 0.59}, "centre's_intrinsic_spin_population": 1.82, "dipole_moment_D": 2.66, "highest_filled_level_eV": -5.16, "orbital_gap_eV": 3.04, "zero_point_energy_kJ_per_mol": 289.4, "entropy_at_298_K_J_per_mol_K": 350, "strongest_harmonic_infrared_bands_[cm⁻¹,km/mol]": [[786, 60], [824, 49], [1030, 20], [1040, 19], [3037, 49]], "atoms_Å": "Co 0.000 0.000 0.000; C -0.882 -0.402 -1.845; C 0.246 0.455 -2.026; C 0.245 1.776 -2.719; C 1.393 -0.237 -1.532; C 0.974 -1.514 -1.048; C -0.431 -1.616 -1.241; H -1.892 -0.183 -2.159; H 1.040 2.424 -2.346; H -0.705 2.298 -2.586; H 0.402 1.654 -3.795; H 2.408 0.130 -1.567; H 1.614 -2.279 -0.635; H -1.044 -2.471 -1.000"}}, {"species": "MeCp", "name": "methylcyclopentadienyl radical", "formula": "C6H7", "smiles": "CC1=CC=C[CH]1", "spin": "doublet", "⟨S²⟩_in_ωB97M-V": 0.765}], "notes_on_the_results": {"doubts": ["ωB97M-V's reaction energy is 73 kJ/mol below CCSD(T)'s 434 (both electronic), so the main value is unsure.", "The reaction energy by ωB97M(2) lies 77 kJ/mol outside the range of ωB97M-V, PBE0-D3(BJ) and r²SCAN-D4. Either side may be wrong, as where one determinant describes a species badly.", "In ωB97M-V the quartet of Co(MeCp)2 is only 19 kJ/mol higher, which is too little to be sure of its spin.", "CCSD(T) is unsure for Co(MeCp)2, whose T1 diagnostic is 0.041.", "The DFT code warned of Co(MeCp) in CCSD(T) (reference not lowest), so that method's value is less sure."]}, "run_times": ["search over shapes, conformers and spins, with the learned potential OrbMol-v2, 3 runs (13 to 27 atoms): 31 to 411 s each on 4 vCPUs (AMD EPYC).", "PBE0-D3(BJ) relaxations and vibrations, in the DFT code (27 atoms): 2,037 s on 16 vCPUs (AMD EPYC).", "single points in four functionals, with PBE0's charges and bond orders, in the DFT code, 2 runs (27 atoms): 445 to 556 s each on 16 vCPUs (AMD EPYC).", "PBE0-D3(BJ) relaxations and vibrations, in the DFT code (14 atoms): 972 s on 8 vCPUs (AMD EPYC).", "single points in four functionals, with PBE0's charges and bond orders, in the DFT code, 3 runs (14 atoms): 409 to 649 s each on 8 vCPUs (AMD EPYC).", "PBE0-D3(BJ) relaxations and vibrations, in the DFT code (13 atoms): 57 s on 4 vCPUs (AMD EPYC).", "single points in four functionals, with PBE0's charges and bond orders, in the DFT code (13 atoms): 67 s on 4 vCPUs (AMD EPYC).", "CCSD(T) in a triple-zeta basis, and MP2 in a quadruple-zeta one, in the DFT code (27 atoms): 264 s on one H200.", "CCSD(T) in a triple-zeta basis, and MP2 in a quadruple-zeta one, in the DFT code, in which at least one calculation stopped for want of memory, 2 runs (14 atoms): 595 to 712 s each on 16 vCPUs (AMD EPYC).", "CCSD(T) in a triple-zeta basis, and MP2 in a quadruple-zeta one, in the DFT code, 2 runs (14 atoms): 1,409 to 1,632 s each on 32 vCPUs (AMD EPYC).", "CCSD(T) in a triple-zeta basis, and MP2 in a quadruple-zeta one, in the DFT code (13 atoms): 118 s on 16 vCPUs (AMD EPYC).", "PBE0-D3(BJ) single points of the two unrelaxed fragments, in the DFT code (14 atoms): 28 s on 8 vCPUs (AMD EPYC)."]}